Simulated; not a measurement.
{"material": "amorphous Si₆₁Ti₁₈P₁₄Zr₇ oxide", "nominal_atomic_percent": {"O": 67.43, "P": 4.56, "Si": 19.87, "Ti": 5.86, "Zr": 2.28}, "how_its_cells_were_made": "The learned potential PET-MAD-S 1.6 cooled 6 melts of about 99 atoms (starting temperature 3600 to 4200 K) at 79 to 92 K/ps, with its pressure corrected to DFT's, to 45% of their starting temperature, and then to 300 K in a few ps. VASP, in r²SCAN+rVV10 without spin, then relaxed each glass's atoms and volume at 0 K. Springs kept the hot anions from pairing. So fast a quench leaves more disorder than a real glass has, and the composition may really crystallise or unmix.", "cell": "Number 6 of 6. One cell's values scatter about the glass's.", "atoms_in_the_cell": {"O": 66, "P": 4, "Si": 20, "Ti": 6, "Zr": 2}, "structure": {"method": "A learned potential's quench, last relaxed in r²SCAN+rVV10 by our DFT code.", "cubic_cell_side_angstrom": 11.105, "positions_angstrom": {"O": [[6.75, 7.39, 8.07], [1.4, 9.37, 2.37], [7.29, 1.52, 6.01], [1.74, 0.01, 5.77], [0.85, 7.67, 4.24], [8.02, 5.91, 6.33], [8.65, 1.42, 3.72], [0.09, 9.81, 0.16], [9.69, 7.13, 7.91], [10.68, 5.9, 5.79], [0.6, 4.71, 8.94], [0.1, 4.86, 2.65], [3.46, 4.94, 9.6], [10.97, 7.48, 1.69], [10.01, 0.59, 9.98], [6.29, 4.84, 8.12], [8.51, 0.32, 7.89], [3.6, 10.36, 4.23], [2.64, 0.05, 0.31], [6.91, 8.86, 1.85], [3.31, 1.74, 4.86], [5.91, 0.88, 8.14], [1.0, 7.9, 7.15], [4.38, 7.4, 9.22], [2.53, 6.14, 2.36], [2.07, 3.47, 3.21], [6.28, 8.85, 10.31], [7.54, 2.7, 8.6], [1.49, 5.95, 11.1], [8.56, 9.79, 11.09], [9.75, 0.45, 1.52], [5.41, 3.55, 10.23], [7.9, 10.21, 4.76], [10.01, 9.25, 3.38], [4.5, 2.42, 2.62], [10.15, 5.53, 10.76], [4.62, 6.51, 0.87], [11.09, 0.95, 7.57], [5.31, 9.45, 7.9], [9.55, 3.0, 1.81], [5.68, 8.24, 4.88], [5.42, 6.07, 6.08], [3.62, 0.02, 9.05], [0.35, 7.7, 9.69], [3.18, 2.42, 9.92], [4.05, 8.46, 2.59], [0.28, 2.19, 5.27], [9.26, 8.17, 5.61], [2.26, 0.91, 2.68], [9.41, 4.22, 4.17], [2.67, 8.23, 0.12], [3.38, 7.4, 5.51], [0.72, 3.77, 0.27], [8.1, 7.21, 0.03], [4.12, 0.12, 6.47], [7.72, 4.68, 10.4], [6.17, 0.49, 3.7], [1.87, 5.12, 5.45], [10.39, 9.64, 8.29], [3.43, 3.95, 0.76], [5.03, 1.15, 11.1], [10.32, 10.74, 5.49], [8.61, 5.38, 1.77], [7.35, 1.6, 1.45], [4.76, 6.24, 3.68], [4.75, 10.71, 1.9]], "P": [[3.85, 3.74, 10.41], [3.18, 0.25, 5.28], [0.45, 4.93, 10.37], [4.77, 7.02, 5.05]], "Si": [[7.46, 8.66, 0.32], [0.26, 0.77, 5.99], [10.02, 0.09, 8.45], [9.42, 6.74, 6.37], [4.74, 10.93, 7.94], [3.59, 0.87, 10.42], [5.7, 8.27, 8.93], [9.6, 4.41, 2.6], [9.88, 10.71, 0.15], [3.04, 2.18, 3.28], [3.97, 6.87, 2.33], [0.23, 8.41, 2.96], [10.93, 8.12, 8.25], [6.66, 6.07, 7.16], [7.35, 1.39, 7.65], [9.41, 9.57, 4.84], [6.77, 3.93, 9.35], [8.83, 1.61, 2.11], [7.51, 0.72, 4.61], [8.62, 5.7, 0.18]], "Ti": [[3.44, 6.72, 10.58], [1.49, 6.85, 5.71], [1.76, 4.61, 1.67], [5.59, 1.26, 1.74], [2.84, 10.42, 1.99], [0.83, 8.17, 0.25]], "Zr": [[0.3, 4.14, 4.73], [5.72, 9.54, 3.28]]}}, "density": {"method": "The volume that VASP's r²SCAN+rVV10 gave after the learned potential's quench.", "known_error": "It was 4% from the measured density (root mean square) in 45 oxide glasses and dense films.", "g_per_cm3": 2.68}, "thermal_conductivity": {"method": "Calculated by the harmonic theory of Allen and Feldman, in r²SCAN+rVV10 without spin, by our plane-wave PAW DFT code. That relaxed the cell's atoms again at its volume, to 0.003 eV/Å, and found its force constants by perturbation theory, at 500 eV and Γ. They were interpolated to 4×4×4 wavevectors, with the long-ranged forces of the Born charges. A mode's diffusivity sums its couplings to the others by the heat flux, and we gave that sum's delta function a Gaussian's standard deviation of 1.5 meV, which is four spacings of the lower half of the modes. The modes have Bose–Einstein statistics, and the structure is frozen at every temperature. Anharmonicity, the long free paths of sound waves, any electrons' heat and a film's interfaces are left out.", "known_error": "It usually reads low, and it failed its check on films. For about 55 bulk oxide glasses at room temperature, it gave a median 0.8 of the measured value, and 0.65 to 1.1 for eight in ten. About a quarter of those were measured as diffusivities, which we multiplied by our own heat capacities. For 19 oxide and nitride films the median was 0.8 too, but that range was 0.5 to 1.6, and it predicted the changes between one laboratory's films no better than assuming none. In–Zn and In–Ga–Zn oxides read 0.45 to 0.75, and no oxide of Hf or Zr could be checked. Other temperatures are nearly unchecked, and the cold values can be much lower still, as Si₃N₄'s was at 100 K.", "cautions": ["Some of these results are doubtful; see the notes after them."], "at_300_k_w_per_m_k": 0.901, "along_x_y_and_z_at_300_k_w_per_m_k": [0.806, 0.854, 1.04], "by_temperature_w_per_m_k": {"100 K": 0.478, "150 K": 0.647, "200 K": 0.76, "250 K": 0.841, "300 K": 0.901, "400 K": 0.983, "500 K": 1.03, "600 K": 1.07}, "notes_on_the_results": {"cautions": ["In this cell, some interpolated modes away from Γ are imaginary, and are left out."]}}, "dielectric_response": {"method": "Perturbation theory in r²SCAN+rVV10 by our DFT code, on a shifted 2×2×2 mesh, with the ions' part from the harmonic modes at Γ. One soft mode can dominate that part in a cell.", "known_error": "These weren't themselves checked against measurements. In 356 oxide cells both constants were a median 2% above those of a method in VASP, whose static constant erred by about 25% against measured oxides. That one was 1.6 to 1.8 times too high for five of nine films with much La or Zr, and only 0.4 to 0.6 of the four highest measured constants, those of Nb₂O₅, SrTa₂O₆, LaLuO₃ and a bismuth borate.", "electronic_dielectric_constant": 2.66, "static_dielectric_constant": 5.88, "mean_born_charges_e": {"O": -1.78, "P": 3.63, "Si": 3.53, "Ti": 3.99, "Zr": 4.35}}, "run_times": ["r²SCAN+rVV10 relaxation, perturbation theory with a field and Allen–Feldman sums in our DFT code (98 atoms): 484 s on 16 vCPUs (AMD EPYC)."]}